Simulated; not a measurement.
{"formula": "ScVFe", "space_group": "Imma", "property": "relaxed structure and formation energy", "method": {"name": "r²SCAN", "program": "dft", "known_error": "On magnetic metals in our tests, it missed measured formation enthalpies by 0.08 eV per atom and volumes by 2% on average. Its competing phases and elements may have used any of our builds. Put on one zero, their energies agreed within 0.13 meV per atom in nine of ten, but about one magnetic run in fifty ended in another state."}, "notes": ["A learned potential took the relaxation's first steps, and DFT finished it. No distortion of lower symmetry was looked for, except any that an order of spins or orbitals brings, so the crystal may be unstable against one.", "The hull is built from a list of measured and predicted phases of these elements, in the same method. Most of those were relaxed by a learned potential and then loosely by DFT, which in a few left the potential's cell as it was.", "In our tests the cohesive energies of 22 transition metals missed by 0.4 eV per atom on average, and a compound carries its elements' errors in proportion.", "The states at the Fermi level are averaged over about 0.1 eV.", "The formation energy is relative to hcp Sc (ferromagnetic in r²SCAN, unlike the real metal; the moments lower that metal by about 40 meV per Sc atom), bcc V and ferromagnetic bcc Fe.", "Our list of phases has no other structure of this formula, so none was compared.", "r²SCAN puts the magnetic metals Cr, Fe and Co too low in energy beside many of their compounds, so one that has been made can seem unstable, most of all where that element is among its competing phases. In our tests, the formation energies of CoSb, Co₂P, Zr₂Co, HfCo₂, FeGe, FeSi and Cr₃Si lay about 0.1 to 0.2 eV per atom above measured ones, but those of Pt's alloys with Cr or Fe (CrPt₃, FePt, FePt₃ and Fe₃Pt) lay about as far below.", "r²SCAN can give a metal moments that are too large, or that the real one lacks, and can choose the wrong order."], "values": {"formation_energy_eV_per_atom": -0.053, "energy_above_hull_meV_per_atom": 39, "cohesive_energy_eV_per_atom": 4.51, "band_gap_eV": 0.0, "states_at_fermi_level_per_eV_per_atom": 0.51, "unenhanced_sommerfeld_coefficient_mJ_per_K2_per_mol_of_atoms": 1.19, "density_g_per_cm3": 5.29, "volume_Å3_per_atom": 15.87, "magnetic_order": "ferrimagnetic", "kind_of_order_is_decided_in_this_method": true, "net_moment_μB_per_formula_unit": 0.08, "dimensions_of_bonding": 3, "is_polar": false, "nearest_neighbours_Å": {"V–Fe": 2.55, "Sc–Fe": 2.96}, "neighbours": {"Sc": "6 Fe (2 at 2.96 and 4 at 3.02 Å), 6 V (2 at 2.99 and 4 at 3.02 Å) and 4 Sc (2 at 3.11 and 2 at 3.17 Å)", "V": "4 Fe at 2.55 Å, 2 V at 2.57 Å and 6 Sc (2 at 2.99 and 4 at 3.02 Å) [icosahedron]", "Fe": "4 V at 2.55 Å, 2 Fe at 2.59 Å and 6 Sc (2 at 2.96 and 4 at 3.02 Å) [icosahedron]"}, "lowest_mixture_of_other_formulas": [{"formula": "V3Fe", "space_group": "P4/mmm", "share_of_atoms": 0.444, "formation_energy_eV_per_atom": -0.085, "structure_is_by_analogy": true}, {"formula": "ScFe2", "space_group": "Fd-3m", "share_of_atoms": 0.333, "formation_energy_eV_per_atom": -0.164, "structure_is_from": "the Materials Project"}, {"formula": "Sc", "share_of_atoms": 0.222}], "energy_above_that_mixture_meV_per_atom": 39}, "structure": {"cell": {"a": 5.142, "b": 5.183, "c": 7.148}, "sites": [["Sc", "4e", 0, 0.25, 0.628], ["V", "4c", 0.25, 0.25, 0.25], ["Fe", "4a", 0, 0, 0]], "relaxed_in": "r²SCAN", "before_relaxation": {"source": "a calculated one from the Alexandria database", "space_group": "Imma", "cell": {"a": 5.134, "b": 5.16, "c": 6.852}, "sites": [["Sc", "4e", 0, 0.25, 0.6312], ["V", "4c", 0.25, 0.25, 0.25], ["Fe", "4a", 0, 0, 0]]}}, "run_times": {"relaxation_and_ground_state": ["The learned potential PET-OMat, first guess at the structure, which DFT may not use (6 atoms): 6 s on 4 vCPUs (AMD EPYC).", "r²SCAN single point, 2 runs (6 atoms, spin-polarised): 19 s (5×5×5 k-mesh) and 37 s (432 k-points, light settings) on 4 vCPUs (AMD EPYC).", "r²SCAN relaxation, 2 runs (6 atoms, spin-polarised, 7 steps): 16 s (432 k-points) and 38 s (448 k-points) on 16 vCPUs (AMD EPYC).", "r²SCAN single point, 7 runs (6 atoms, light settings): from 11 s (8×8×8 k-mesh) to 85 s (8×8×8 k-mesh, spin-polarised) on 4 vCPUs (AMD EPYC), summing to 3.0 min.", "r²SCAN single point, 12 runs (spin-polarised): from 12 s to 42 s (both of those: 6 atoms, 10×10×10 k-mesh) on 16 vCPUs (AMD EPYC), summing to 3.8 min.", "r²SCAN relaxation (6 atoms, 432 k-points, spin-polarised, 14 steps): 7.4 min on 16 vCPUs (AMD EPYC).", "r²SCAN single point with band energies (6 atoms, 10×10×10 k-mesh, bands at 371 k-points, spin-polarised): 16 s on 16 vCPUs (AMD EPYC).", "Together these used 3.6 vCPU-hours."]}}